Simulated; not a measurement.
{"formula": "InSb", "space_group": "P6_3mc", "property": "self-trapping of a carrier as a small polaron", "of": {"carrier": "electron"}, "method": {"name": "r²SCAN+rVV10 supercell at one k-point, searched from several distortions in PBEsol, with the carrier's self-interaction avoided by taking its energy from an orbital of the distorted, neutral cell and its forces from a run with a twentieth of it", "program": "VASP 6.6.1, with our DFT code for the permittivities", "known_error": "In 34 cases in oxides and halides, of which only three were free holes, it agreed with measurement on whether a carrier traps itself."}, "notes": ["A starting distortion around a single atom was calculated for In, and for no other element.", "The values leave out spin–orbit coupling.", "The remaining notes are on the crystal's structure and ground state.", "A real form can lie above another if it is made at high pressure or temperature. DFT can also misrank two forms, as r²SCAN puts rutile above anatase, and hcp Co above bcc.", "With spin–orbit coupling a gap in r²SCAN+rVV10 is usually too narrow, so it needn't be nearer the real one than the gap without."], "caution": "The crystal's structure or ground state is in some doubt; see the notes after the results.", "values": {"trapping_energy_eV": 0.0}, "structure": {"cell": {"a": 4.597, "c": 7.575}, "sites": [["In", "2b", "1/3", "2/3", 0], ["Sb", "2b", "1/3", "2/3", 0.3737]], "relaxed_in": "r²SCAN+rVV10", "starting_structure": "a calculated one from the Materials Project"}, "ground_state": {"method": "r²SCAN+rVV10", "program": "our DFT code", "energy_above_hull_meV_per_atom": 9, "magnetic_order": "none"}, "notes_on_the_results": {"notes": ["The supercell has 48 atoms, and its images lie 11.9 Å apart. In that cell, at one mean-value k-point, away from Γ, VASP relaxed one starting distortion with PBEsol, in which it never bound the electron, and then that one with r²SCAN+rVV10. In r²SCAN+rVV10, at that k-point, the undistorted cell's lowest empty orbital is 63% on In and 37% on Sb, counting only what lies within spheres about the atoms, which would miss much of it if it is s-like.", "No self-trapped electron was found. From the likeliest starting structure it spread too far to count as localised in both functionals, even when the forces that it exerts on the atoms were artificially increased. So the trapping energy is given as 0. A large polaron, wider than the cell, isn't ruled out.", "The remaining notes are on the crystal's structure and ground state.", "The crystal lies 9 meV per atom above another structure of this formula, a measured one (COD 9008853) in space group F-43m.", "In r²SCAN+rVV10, a gap as narrow as this crystal's is often half the real one, or less."]}, "run_times": {"this_property": ["Our DFT code, r²SCAN single point, 2 runs (4 atoms): 12 s (75 k-points) and 14 s (320 k-points) on 4 vCPUs (Intel Xeon).", "Our DFT code, r²SCAN single point with band energies, 2 runs (4 atoms, 196 k-points): 13 s (bands at 3 k-points) and 25 s (bands at 90 k-points) on 4 vCPUs (Intel Xeon).", "Our DFT code, r²SCAN DFPT permittivity and Born charges with their ground state (4 atoms, 75 k-points): 98 s on 4 vCPUs (AMD EPYC).", "Our DFT code, r²SCAN DFPT Γ-point phonons with their ground state (4 atoms, 75 k-points): 3.7 min on 4 vCPUs (AMD EPYC)."]}}